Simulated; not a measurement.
{"formula": "Ca3Au4Zn2", "space_group": "C2/m", "property": "Mössbauer parameters", "of": {"nucleus": "197Au"}, "method": {"name": "r²SCAN", "program": "dft", "known_error": "Those of linear gold(I) were 11 to 38% too small, and those of square-planar gold(III) up to 1.9 mm/s off, most of all where the measured one is near zero."}, "notes": ["Spin–orbit coupling is left out, which can move the gradients at and beside Au. In our tests it moved some heavy elements' by next to nothing, and Bi's in Bi₂Se₃ by over half.", "The line was fitted to shifts from −1.47 to +2.45 mm/s, so one outside that range may be further off."], "caution": "Some of these results are doubtful; see the notes after them.", "values": {"sites": {"Au1": {"isomer_shift_mm_per_s": null, "quadrupole_splitting_mm_per_s": 1.66, "Vzz_1e21_V_per_m2": 15.6, "asymmetry": 0.11, "Vzz_axis": "towards a neighbouring Zn"}, "Au2": {"isomer_shift_mm_per_s": null, "quadrupole_splitting_mm_per_s": 2.97, "Vzz_1e21_V_per_m2": 27.4, "asymmetry": 0.36, "Vzz_axis": "at 82° to its shortest bond (to Zn)"}}}, "structure": {"cell": {"a": 10.801, "b": 4.531, "c": 8.741, "beta": 112.93}, "sites": [["Ca", "2a", 0, 0, 0], ["Ca", "4i", 0.359, 0, 0.3101], ["Au", "4i", 0.0876, 0, 0.4112], ["Au", "4i", 0.281, 0, 0.9264], ["Zn", "4i", 0.3393, 0, 0.6684]], "relaxed_in": "r²SCAN", "starting_structure": "a calculated one from the Open Quantum Materials Database"}, "ground_state": {"method": "r²SCAN", "program": "dft", "energy_above_hull_meV_per_atom": 2, "magnetic_order": "none"}, "notes_on_the_results": {"notes": ["The parameters are for atoms at rest. Velocities are for the γ ray of 77.3 keV. The splitting has the sign of eQVzz, for the ground level's tabulated quadrupole moment Q of +547 mb (Stone, IAEA, INDC(NDS)-0833, 2021). A site's number counts its element's sites in the structure's order.", "At Au1 the isomer shift comes out as +5.12 mm/s.", "At Au1, a coarser mesh of k-points changes the quadrupole splitting by 0.10 mm/s.", "At Au2 the isomer shift comes out as +5.91 mm/s.", "By Löwdin's projections in the DFT code, Au1's d orbitals hold 9.75 electrons, and dxy + dx²−y² − (dxz + dyz)/2 − dz² is −0.02, with z along the axis of Vzz; Au2's d orbitals hold 9.73 electrons, and dxy + dx²−y² − (dxz + dyz)/2 − dz² is −0.02, with z along the axis of Vzz. These counts move charge from anions to cations, so they compare only between sites with like neighbours, and to about 0.03 electron. A positive imbalance makes Vzz more positive, but uneven p orbitals, which aren't counted, often outweigh it.", "The isomer shift is against a source in Pt, from the density at the nucleus by a straight line that is fitted to the measured shifts of 12 sites. It misses those by nearly a fifth of their range, so the shift isn't given as a value."]}, "run_times": {"this_property": ["r²SCAN single point with electric field gradients (9 atoms, 2,268 k-points): 2.9 min on 16 vCPUs (Intel Xeon).", "r²SCAN single point with electric field gradients on a coarser k-mesh as a check (9 atoms, 980 k-points): 1.9 min on 4 vCPUs (Intel Xeon).", "r²SCAN single point (9 atoms, 480 k-points): 15 s on 16 vCPUs (AMD EPYC).", "Together these used 58 vCPU-minutes."]}}